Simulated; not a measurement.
{"series": "Splitting the dimer of Al(OiPr)Z2, in the gas", "what_changes": "the ligand Z", "about": "These values are gathered from the members' own records, and the series may have further members that aren't given here. A pair of members is compared in the methods that have both. The methods disagree on it if two put it in opposite orders, each by more than any stated margin, and it's otherwise too close to tell if one is within that margin. Signs are counted likewise. A percentage is null where the mean size is within the margin. Agreement between methods doesn't show that they're right.", "quantities": [{"quantity": "the reaction's enthalpy at 298 K, in kJ/mol", "methods_and_checks": ["Single points, in Gaussian bases, on PBE0-D3(BJ) structures, with shared vibrational and spin–orbit terms. CCSD(T) is in a triple-zeta basis, with MP2's correction to quadruple zeta. A member may never have been made. The check that follows covers only the members that are marked as within it. On 20 measured enthalpies of splitting dimers (halides of Li, Na, K, Al, Ga, In, Sn and Fe, and Al2Me6), ωB97M-V is off by a mean of 5 kJ/mol (3.1%), and passes the marks that were set beforehand."], "members": [{"member": "AlH2(OiPr) (Z = H)", "note": "The dimer is bridged by 2 OiPr.", "ωB97M-V": 253.8, "PBE0-D3(BJ)": 254.3, "r²SCAN-D4": 257.8, "ωB97M(2)": 248.7, "CCSD(T)": 255.0}, {"member": "AlMe2(OiPr) (Z = Me)", "note": "The dimer is bridged by 2 OiPr.", "ωB97M-V": 254.4, "PBE0-D3(BJ)": 252.7, "r²SCAN-D4": 254.2, "ωB97M(2)": 247.8, "CCSD(T)": 255.3}, {"member": "AlCl2(OiPr) (Z = Cl)", "note": "The dimer is bridged by 2 OiPr.", "ωB97M-V": 309.5, "PBE0-D3(BJ)": 307.7, "r²SCAN-D4": 307.2, "ωB97M(2)": 305.5, "CCSD(T)": 308.2}], "agreement": {"margin": 4.0, "all methods": {"on_each_member's_sign": {"agree": 3, "disagree": 0}, "on_each_pair's_order": {"agree": 2, "disagree": 0, "too_close_to_tell": 1}}, "PBE0-D3(BJ) against ωB97M-V": {"on_each_member's_sign": {"agree": 3, "disagree": 0}, "on_each_pair's_order": {"agree": 2, "disagree": 0, "too_close_to_tell": 1}, "mean_difference": -1.0, "mean_absolute_difference_as_percent_of_the_mean_size": 0.5, "mean_absolute_difference_in_changes_between_members_as_percent_of_their_mean_size": 4.1}, "r²SCAN-D4 against ωB97M-V": {"on_each_member's_sign": {"agree": 3, "disagree": 0}, "on_each_pair's_order": {"agree": 2, "disagree": 0, "too_close_to_tell": 1}, "mean_difference": 0.5, "mean_absolute_difference_as_percent_of_the_mean_size": 0.8, "mean_absolute_difference_in_changes_between_members_as_percent_of_their_mean_size": 11.3}, "ωB97M(2) against ωB97M-V": {"on_each_member's_sign": {"agree": 3, "disagree": 0}, "on_each_pair's_order": {"agree": 2, "disagree": 0, "too_close_to_tell": 1}, "mean_difference": -5.23, "mean_absolute_difference_as_percent_of_the_mean_size": 1.9, "mean_absolute_difference_in_changes_between_members_as_percent_of_their_mean_size": 4.7}, "CCSD(T) against ωB97M-V": {"on_each_member's_sign": {"agree": 3, "disagree": 0}, "on_each_pair's_order": {"agree": 2, "disagree": 0, "too_close_to_tell": 1}, "mean_difference": 0.267, "mean_absolute_difference_as_percent_of_the_mean_size": 0.4, "mean_absolute_difference_in_changes_between_members_as_percent_of_their_mean_size": 4.5}}}]}